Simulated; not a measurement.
{"formula": "Na2AgAs", "space_group": "Cmcm", "property": "electronic permittivity and Born charges", "method": {"name": "HSE06 perturbation theory, with the ions held, on the structure from r²SCAN", "program": "dft", "known_error": "In our tests of HSE06 on 19 crystals without moments, the electronic permittivity was typically 2% from the measured one, and at worst 35% too low."}, "notes": ["The indices and the reflectance, at normal incidence, hold well below the gap and above the vibrations, and the polarisability is by Clausius and Mossotti's relation. A single permittivity is a mean over directions, and the single index and the reflectance follow from the mean electronic permittivity. The principal indices are listed lowest first, and the birefringence is their spread.", "Tensors have x along a and y in the plane of a and b, and a Born tensor is that of the atom at its site's listed position, with a row for each direction of the field.", "The structure's stability wasn't tested in HSE06.", "The remaining notes are on the crystal's structure and ground state.", "A measured crystal that otherwise matches it is reported with a distortion to a lower symmetry, which the calculated one lacks."], "caution": "Some of these results are doubtful; see the notes after them.", "structure": {"cell": {"a": 8.776, "b": 7.395, "c": 5.595}, "sites": [["Na", "8g", 0.1765, 0.355, 0.25], ["Ag", "4a", 0, 0, 0], ["As", "4c", 0, 0.7135, 0.25]], "relaxed_in": "r²SCAN", "starting_structure": "a measured one from the Crystallography Open Database"}, "values": {"electronic_permittivity": 8.99, "refractive_index": 3.0, "principal_refractive_indices": [2.582, 2.988, 3.374], "birefringence": 0.792, "reflectance_below_the_gap": 0.25, "electronic_polarisability_Å3_per_formula_unit": 15.8, "electronic_permittivity_tensor": [[6.67, 0, 0], [0, 8.93, 0], [0, 0, 11.4]], "born_charges_e": [{"site": "Na", "mean": 1.17, "tensor": [[1.21, -0.05, 0], [0.12, 1.16, 0], [0, 0, 1.14]]}, {"site": "Ag", "mean": 0.36, "tensor": [[-0.42, 0, 0], [0, 0.74, -0.5], [0, -1.31, 0.76]]}, {"site": "As", "mean": -2.7, "tensor": [[-2.0, 0, 0], [0, -3.06, 0], [0, 0, -3.04]]}]}, "ground_state": {"method": "r²SCAN", "program": "dft", "energy_above_hull_meV_per_atom": 0, "magnetic_order": "none"}, "notes_on_the_results": {"notes": ["Those differ slightly, which adds to the error of any difference between the runs, and can by itself fail a check.", "The field's first k-mesh was too coarse, so HSE06's response is from a finer one.", "Where the gap without exact exchange is narrow or closed, as it is here, HSE06's electronic permittivity can be far off.", "The remaining notes are on the crystal's structure and ground state.", "The crystal's relaxation began in space group C222_1 with 8 atoms in the primitive cell, and ended within 0.03 Å of the higher symmetry of space group Cmcm.", "At its size, the gap in r²SCAN is typically 20 to 40% too narrow, by our tests, and can be under half the real one."]}, "run_times": {"this_property": ["HSE06 single point (8 atoms, 48 k-points): 18 s on 16 vCPUs (Intel Xeon).", "HSE06 DFPT permittivity and Born charges with their ground state (8 atoms, 48 k-points): 15 min on 16 vCPUs (Intel Xeon).", "r²SCAN DFPT permittivity and Born charges with their ground state (8 atoms, 48 k-points): 1.9 min on 4 vCPUs (AMD EPYC).", "r²SCAN DFPT permittivity and Born charges with their ground state (8 atoms, 144 k-points, 480-point k-mesh for the density and further k-points of its own for the field's response): 37 s on 16 vCPUs (AMD EPYC).", "HSE06 DFPT permittivity and Born charges with their ground state (8 atoms, 216 k-points, further k-points of its own for the field's response): 12 min on 32 vCPUs (Intel Xeon).", "Together these used 10 vCPU-hours."]}}